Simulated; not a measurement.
{"formula": "BaSr2SnCl8", "space_group": "Pmmm", "property": "band gap", "method": {"name": "HSE06, without phonons or spin–orbit coupling, but for the values that name the coupling", "program": "dft"}, "notes": ["The change that spin–orbit coupling makes to the gap is from HSE06 made self-consistent with it.", "Coordinates of k are in the reciprocal axes of the conventional cell."], "values": {"band_gap_eV": 4.65, "gap_type": "indirect", "valence_top_at": "zone-boundary point k = (0.5, 0.5, 0)", "conduction_bottom_at": "zone-boundary point k = (0, 0.5, 0)", "least_direct_gap_eV": 4.75, "least_direct_gap_at": "zone-boundary point k = (0, 0.5, 0.5)", "band_gap_with_spin_orbit_eV": 4.56, "least_direct_gap_with_spin_orbit_eV": 4.66}, "structure": {"cell": {"a": 4.986, "b": 7.024, "c": 9.854}, "sites": [["Ba", "1a", 0, 0, 0], ["Sr", "2t", 0.5, 0.5, 0.2565], ["Sn", "1c", 0, 0, 0.5], ["Cl", "2o", 0.5, 0.2621, 0], ["Cl", "2p", 0.5, 0.2441, 0.5], ["Cl", "4u", 0, 0.255, 0.2604]], "relaxed_in": "r²SCAN+rVV10", "starting_structure": "a calculated one from the Alexandria database"}, "ground_state": {"method": "r²SCAN+rVV10", "program": "dft", "energy_above_hull_meV_per_atom": 35, "band_gap_eV": 4.03, "band_gap_with_spin_orbit_eV": 3.93, "magnetic_order": "none"}, "notes_on_the_results": {"notes": ["The remaining notes are on the crystal's structure and ground state.", "The crystal's relaxation began in space group P2/m with 12 atoms in the primitive cell, and ended within 0.03 Å of the higher symmetry of space group Pmmm."], "on_the_method": {"known_error": "In our tests on ten ionic halides to which it gave 4 to 6 eV, HSE06 was 1.1 to 2.6 eV narrower than the measured band gap."}}, "run_times": {"this_property": ["HSE06 single point with band energies, 2 runs (12 atoms): 14 s (12 k-points, bands at 3 k-points) and 22 s (16 k-points, bands at 5 k-points) on 16 vCPUs (Intel Xeon).", "HSE06+SOC single point with band energies (12 atoms, 12 k-points, bands at 3 k-points): 72 s on 16 vCPUs (Intel Xeon).", "Together these used 29 vCPU-minutes."]}}